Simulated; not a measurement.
{"formula": "AlN", "space_group": "P4_2/mnm", "property": "point defect", "of": {"defect": "N vacancy"}, "method": {"name": "HSE06 supercell at one k-point, with the atoms held where r²SCAN left them after a search in PBEsol, and corrected for its size", "program": "VASP 6.6.1, with our DFT code for the band gap and the permittivities, and pydefect 0.10.1 for the correction", "known_error": "Seven anion vacancies' levels were 0.5 eV from measured ones on average."}, "notes": ["Charges from +3 to −3 were calculated, in a supercell of 64 atoms whose images lie 9.7 Å apart. There, at one mean-value k-point, away from Γ, VASP relaxed 18 defect structures with PBEsol, and then, with r²SCAN, the best at each charge that the defect held. A relaxation stops, often at its first step in the second functional, once it is predicted to gain under 4 meV more in the first or 8 meV in the second, and that gain is counted. One that runs out of steps may have up to 50 meV left. The size correction (after Kumagai and Oba) uses a static permittivity of 6.9 to 8.3 by axis.", "VASP then ran HSE06 on six of the defect's structures and on the perfect cell, with the atoms held. Those are the states that were stable in r²SCAN or might become so, and the hybrid hasn't tested any other charge. The valence-band top is the perfect cell's highest level, moved by r²SCAN's step from its k-point to the true top, and the gap of 5.2 eV is HSE06's by our DFT code.", "Each charge's spin was chosen at a k-point that splits degenerate levels, and in PBEsol unless another came close there, so a higher one may be the true one.", "The remaining notes are on the crystal's structure and ground state.", "The gap in r²SCAN is typically 20 to 30% too narrow, by our tests."], "caution": "Some of these results are doubtful; see the notes after them.", "values": {"host_band_gap_eV": 5.2, "stable_charges": [3, 2, 1, 0, -1], "transition_levels": [{"charges": "+3/+2", "above_valence_band_eV": 0.51, "below_conduction_band_eV": 4.69}, {"charges": "+2/+1", "above_valence_band_eV": 0.76, "below_conduction_band_eV": 4.45}, {"charges": "+1/0", "above_valence_band_eV": 4.07, "below_conduction_band_eV": 1.13}, {"charges": "0/-1", "above_valence_band_eV": 4.72, "below_conduction_band_eV": 0.49}]}, "structure": {"cell": {"a": 5.286, "c": 3.1}, "sites": [["Al", "4f", 0.1768, 0.1768, 0], ["N", "4g", 0.1848, 0.8152, 0]], "relaxed_in": "r²SCAN", "starting_structure": "a calculated one from the Open Quantum Materials Database"}, "ground_state": {"method": "r²SCAN", "program": "our DFT code", "energy_above_hull_meV_per_atom": 33, "magnetic_order": "none"}, "notes_on_the_results": {"notes": ["As the Fermi level rises through the gap, the defect's charge goes from +3 to +2, then +1, then 0, then −1. (+3/+2) lies 0.51 eV above the valence-band top and 4.69 eV below the conduction-band bottom. (+2/+1) lies 0.76 eV above the valence-band top and 4.45 eV below the conduction-band bottom. (+1/0) lies 4.07 eV above the valence-band top and 1.13 eV below the conduction-band bottom. (0/−1) lies 4.72 eV above the valence-band top and 0.49 eV below the conduction-band bottom.", "Counting from the valence-band top, the study from r²SCAN's energies, in the same gap, has (+3/+2) at 0.51 eV; (+2/+1) at 0.88 eV; (+1/0) at 4.09 eV; (0/−1) at 4.73 eV.", "At a charge of +3, its 4 nearest Al (at first 1.86 to 1.91 Å away) move about 0.45 Å outwards. At a charge of +2, with one unpaired electron, its 4 nearest Al (at first 1.86 to 1.91 Å away) move about 0.25 Å outwards. At a charge of +1, its 4 nearest Al (at first 1.86 to 1.91 Å away) move about 0.05 Å outwards. At a charge of 0, with one unpaired electron and 58% of the atoms' spin on three Al and two N, its 4 nearest Al (at first 1.86 to 1.91 Å away) move about 0.05 Å inwards. At a charge of −1, with two unpaired electrons, its 4 nearest Al (at first 1.86 to 1.91 Å away) move about 0.1 Å inwards.", "In r²SCAN another spin lay about as low at a charge of −1. The hybrid wasn't run with that spin, so such a charge may be more stable than it seems here.", "HSE06 often makes so wide a gap too narrow, by a few tenths of an eV or, in the widest, by over 2 eV, so levels may lie further from one edge or both than is given, and one just inside the true gap may be missed.", "The remaining notes are on the crystal's structure and ground state.", "The crystal lies 33 meV per atom above another structure of this formula, a measured one (COD 9008860) in space group P6_3mc."]}, "run_times": {"this_property": ["Our DFT code, r²SCAN single point (8 atoms, 90 k-points): 4 s on 4 vCPUs (AMD EPYC).", "Our DFT code, HSE06 single point with band energies (8 atoms, 54 k-points, bands at 1 k-point): 7 s on 16 vCPUs (AMD EPYC).", "Our DFT code, r²SCAN single point with band energies (8 atoms, 250 k-points, bands at 4 k-points): 5 s on 4 vCPUs (AMD EPYC).", "Our DFT code, r²SCAN DFPT Γ-point phonons, permittivity and Born charges with their ground state (8 atoms, 90 k-points, further k-points of its own for the field's response): 16 s on 4 vCPUs (AMD EPYC).", "pydefect, finite-size charge corrections, 27 runs: 1 to 3 s each on 4 vCPUs (AMD EPYC), summing to 60 s.", "Its runs, timed or not, include those on the perfect crystal, and the semilocal search for the defect's structures."]}}